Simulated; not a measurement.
{"formula": "Sr2NiRhO6", "space_group": "Fm-3m", "property": "band gap", "method": {"name": "HSE06, without phonons or spin–orbit coupling", "program": "dft", "known_error": "In our tests on 44 magnetic insulators of 3d metals, HSE06 missed the measured gap, mostly an edge of absorption, by 0.7 eV on average, and was usually too wide."}, "notes": ["Whether the gap is direct is judged in the zone of the magnetic cell, which is 4 times as large as the crystal's primitive cell and folds its bands.", "An atomic sphere holds only a third to three quarters of a 4d or 5d ion's spin.", "The remaining notes are on the crystal's structure and ground state.", "r²SCAN+U can choose the wrong magnetic order, or give one to a crystal that really has none."], "caution": "Some of these results are doubtful; see the notes after them.", "structure": {"cell": {"a": 7.834}, "sites": [["Sr", "8c", 0.25, 0.25, 0.25], ["Ni", "4a", 0, 0, 0], ["Rh", "4b", 0.5, 0.5, 0.5], ["O", "24e", 0.2555, 0, 0]], "relaxed_in": "r²SCAN+U (U = 2.4 eV on Ni)", "starting_structure": "a calculated one from the Open Quantum Materials Database"}, "values": {"band_gap_eV": 1.14, "gap_type": "indirect", "least_direct_gap_eV": 1.19, "sizes_of_the_largest_moments_within_atomic_spheres_μB": {"Ni": 1.72, "Rh": 1.37, "O": 0.23}}, "ground_state": {"method": "r²SCAN+U", "program": "dft", "energy_above_hull_meV_per_atom": 6, "band_gap_eV": 0.45, "magnetic_order": "antiferromagnetic"}, "notes_on_the_results": {"notes": ["HSE06 can hold up moments and open a false gap in a compound of a 4d or 5d metal that is really a metal, as many ruthenates and molybdates are.", "The remaining notes are on the crystal's structure and ground state.", "In its magnetic order, a distortion strains the crystal by up to 0.3% and shifts atoms by up to 0.01 Å, which is averaged out in the structure that is given.", "The ground state leaves out spin–orbit coupling, which is strong on Rh, and can change or remove the moments, and with them the order and any gap."]}, "run_times": {"this_property": ["HSE06 single point with band energies (40 atoms, 16 k-points, bands at 6 k-points, spin-polarised): 87 s on 32 vCPUs (AMD EPYC)."]}}